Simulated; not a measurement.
{"formula": "Be2B", "space_group": "Fm-3m", "property": "the elastic constants, and the bulk, shear and Young's moduli", "method": {"name": "small strains, starting from the crystal as relaxed in AM05", "program": "VASP 6.6.1", "run_in": "AM05", "as_run": ["VASP strained the relaxed crystal, in AM05."], "in_general": "The cell is strained slightly along each independent direction, its atoms are relaxed, and the elastic constants are read from the stresses, in the ground state's own method and magnetic order. The moduli are Hill's means for a dense polycrystal at 0 K. They say how a perfect crystal gives at first, and nothing of when it yields or breaks. Our DFT code, VASP or ABINIT gives the forces and stresses, and our own scripts fit the constants to them. Outside our DFT code they also relax the atoms, and they correct VASP's stress for its cutoff."}, "notes": ["VASP strained the relaxed crystal, in AM05."], "structure": {"cell": {"a": 4.555}, "sites": [["Be", "8c", 0.25, 0.25, 0.25], ["B", "4a", 0, 0, 0]], "relaxed_in": "AM05", "starting_structure": "a measured one from the Crystallography Open Database"}, "values": {"bulk_modulus_in_GPa": 150, "shear_modulus_in_GPa": 113, "Young's_modulus_in_GPa": 271}, "notes_on_the_results": {"notes": ["Elastic constants in GPa (atoms relaxed under strains of about 2%): C₁₁ = 266, C₁₂ = 91.4, C₄₄ = 135.", "A polycrystal, by Hill's mean: bulk modulus 150 GPa, shear modulus 113 GPa, Young's modulus 271 GPa, Poisson's ratio 0.20."]}, "run_times": {"this_calculation": ["The learned potential PET-OMat, finite-difference Hessian to precondition DFT's relaxation, 2 runs (3 atoms): 9 s each on 4 vCPUs (AMD EPYC).", "VASP, AM05 relaxation in a fixed cell for the elastic constants, 2 runs (3 atoms, 23×23×23 k-mesh, 3 steps): 75 to 97 s each on 16 vCPUs.", "Together these used 47 vCPU-minutes."]}}